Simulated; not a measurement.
{"formula": "C14H17ClN2", "space_group": "P-1", "property": "orbital make-up of the electronic states", "method": {"name": "r²SCAN+rVV10, with Löwdin's projections of the states", "program": "our DFT code", "known_error": "In our tests on 61 crystals, our DFT code and VASP agreed within 0.05 eV on a centre and 1 point on a share nine times in ten, but another choice of orbitals often changes a share by 10 to 60% of itself, and typically moves a centre by 0.1 eV, or by 0.3 for an early metal's d and 0.7 for a metal's p."}, "notes": ["Our DFT code projects the states on free atoms' orbitals, made orthogonal by Löwdin's method, and our own script averages over energy, so counts and shares are approximate.", "A shell's centre is the mean energy of the middle 80% of its filled states, over all its element's atoms, and its marks are the means around their 10% and 90% points. Its count includes its share of the bonds, so a formally empty shell has one too.", "What a shell has below the lowest energy that is counted, as in the 2s bands of N, O and F, is left out, so its count can be short.", "Energies are from the valence-band top, and states are counted down to −12 eV. A shell may have gaps between its marks, so its centre is a mean and needn't be a level. Weight in a distant band can pull a mark far out, and the centre too.", "The shares of the highest filled and the lowest empty state are means over any states that are degenerate with them. Those within 0.3 eV can differ, since a flatter band nearby can outweigh that state.", "The rest of the states lies in shells that aren't named, such as most elements' outer s, or in no orbital, as between the atoms.", "The remaining notes are on the crystal's structure and ground state.", "In a crystal of molecules, the gap in r²SCAN+rVV10 was typically 35 to 45% narrower than by G₀W₀ in our tests."], "values": {"filled_shells": {"C 2p": {"electrons_per_atom": 2.9, "centre_eV": -4.35, "lower_mark_eV": -8.9, "upper_mark_eV": -0.7}, "H 1s": {"electrons_per_atom": 0.7, "centre_eV": -5.57, "lower_mark_eV": -9.4, "upper_mark_eV": -2.5}, "N 2p": {"electrons_per_atom": 3.5, "centre_eV": -6.13, "lower_mark_eV": -9.3, "upper_mark_eV": -0.4}, "Cl 3p": {"electrons_per_atom": 5.7, "centre_eV": -0.89, "lower_mark_eV": -1.5, "upper_mark_eV": -0.3}}, "shares_within_0.3_eV_of_the_valence_band_top_percent": {"N 2p": 41, "Cl 3p": 26, "C 2p": 21, "H 1s": 6, "the rest": 6}, "shares_within_0.3_eV_of_the_conduction_band_bottom_percent": {"C 2p": 87, "H 1s": 2, "N 2p": 2, "the rest": 9}, "shares_of_the_highest_filled_state_percent": {"C 2p": 33, "N 2p": 32, "Cl 3p": 25, "H 1s": 5, "the rest": 5}, "shares_of_the_lowest_empty_state_percent": {"C 2p": 87, "N 2p": 2, "H 1s": 1, "the rest": 10}}, "structure": {"cell": {"a": 5.611, "b": 9.736, "c": 11.636, "alpha": 77.73, "beta": 78.07, "gamma": 83.34}, "sites": [["C", "2i", 0.0386, 0.3478, 0.3783], ["C", "2i", 0.0496, 0.1483, 0.1024], ["C", "2i", 0.0522, 0.2156, 0.3479], ["C", "2i", 0.0597, 0.1762, 0.9694], ["C", "2i", 0.0781, 0.2225, 0.7224], ["C", "2i", 0.1419, 0.8699, 0.6041], ["C", "2i", 0.1325, 0.7359, 0.2028], ["C", "2i", 0.1409, 0.7588, 0.0797], ["C", "2i", 0.1669, 0.6054, 0.5467], ["C", "2i", 0.2707, 0.1354, 0.8936], ["C", "2i", 0.2797, 0.1586, 0.7711], ["C", "2i", 0.2689, 0.17, 0.2602], ["C", "2i", 0.3458, 0.8235, 0.5278], ["C", "2i", 0.359, 0.6908, 0.4992], ["H", "2i", 0.0367, 0.4029, 0.1367], ["H", "2i", 0.0782, 0.0351, 0.1363], ["H", "2i", 0.0843, 0.2403, 0.6265], ["H", "2i", 0.1307, 0.8151, 0.852], ["H", "2i", 0.1313, 0.9734, 0.6266], ["H", "2i", 0.1902, 0.4144, 0.3423], ["H", "2i", 0.1774, 0.5019, 0.5251], ["H", "2i", 0.2411, 0.3953, 0.008], ["H", "2i", 0.2908, 0.6847, 0.2389], ["H", "2i", 0.3054, 0.7267, 0.0211], ["H", "2i", 0.2989, 0.0553, 0.2764], ["H", "2i", 0.3475, 0.4076, 0.1283], ["H", "2i", 0.4289, 0.0864, 0.9309], ["H", "2i", 0.4455, 0.1278, 0.7131], ["H", "2i", 0.4336, 0.2136, 0.2692], ["H", "2i", 0.4965, 0.8902, 0.4912], ["H", "2i", 0.5165, 0.6544, 0.439], ["N", "2i", 0.2115, 0.3634, 0.1011], ["N", "2i", 0.2486, 0.2116, 0.1325], ["Cl", "2i", 0.3485, 0.5209, 0.8362]], "relaxed_in": "r²SCAN+rVV10", "starting_structure": "a measured one from the Crystallography Open Database"}, "ground_state": {"method": "r²SCAN+rVV10", "program": "our DFT code", "energy_above_hull_meV_per_atom": 177, "magnetic_order": "none"}, "run_times": {"this_property": ["Our DFT code, r²SCAN+rVV10 single point with density of states (68 atoms, 45 k-points, 300-point k-mesh for the density of states): 1.9 min on 16 vCPUs (AMD EPYC)."]}}